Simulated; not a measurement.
{"formula": "InSbSe4", "space_group": "P2/m", "property": "Seebeck coefficient against doping and temperature", "of": {"carriers": "electrons"}, "method": {"name": "Boltzmann equation at a constant relaxation time, on r²SCAN's bands with spin–orbit coupling and without rVV10", "program": "The DFT code and BoltzTraP2 26.3.1", "known_error": "In our tests on six undoped semimetals at 300 K, it had the wrong sign in four, and missed the measured coefficients by 9 to 177 μV/K. In later tests with the DFT code on ScAs and WSi₂, whose bands overlap by over 1 eV, it had the right signs, and missed their small coefficients by up to 7 μV/K. Our only test on a doped crystal whose bands overlap by over 0.1 eV in r²SCAN was Cu₃SbSe₄, which is really a semiconductor, and there it missed measured coefficients by up to 340 μV/K."}, "notes": ["BoltzTraP2 interpolated the bands from 625 k-points that symmetry leaves distinct, and misses further points near the edges by about 2 meV.", "Each mass is that of one parabolic band with as many electrons and the same conductivity or Seebeck coefficient. Those are of the electrons alone, and count the undoped crystal's own among them.", "The values without an axis are for grains of all orientations side by side. In so low a symmetry the axes are the conductivity's principal ones, which are found anew at each doping and temperature.", "While one sign of carrier conducts, the coefficient depends on how the relaxation time changes with energy, and not on its length. The second set of values has scattering in proportion to the density of states, which in doped crystals missed measurements by more, nearly always falling short, and sometimes had the wrong sign. Among undoped semimetals it had the measured sign in CoSi, NbP, NbAs, TaAs and ScAs, but on r²SCAN's bands not in Fe₂VAl.", "Doping only moves the Fermi level in the static crystal's bands, which is crude at 10²¹ per cm³. Phonon drag and polarons are left out, and whether the crystal can be so doped or so heated isn't calculated."], "caution": "Some of these results are doubtful; see the notes after them.", "values": {"net_doping_per_cm3": [1e+18, 1e+19, 1e+20, 1e+21], "seebeck_coefficient_microvolt_per_K": {"300 K": [8, 7, -4, -26], "600 K": [6, 4, -11, -48], "900 K": [-7, -8, -21, -66]}, "seebeck_coefficient_with_scattering_by_density_of_states_microvolt_per_K": {"300 K": [-39, -41, -54, 12], "600 K": [-77, -77, -74, 14], "900 K": [-76, -75, -70, 6]}, "seebeck_coefficient_by_axis_microvolt_per_K": {"best conducting": {"300 K": [52, 52, 45, -22], "600 K": [62, 61, -67, -43], "900 K": [42, 41, -73, -62]}, "second": {"300 K": [-41, -42, -46, -36], "600 K": [-60, -61, 46, -67], "900 K": [-67, -68, 25, -88]}, "third": {"300 K": [-14, -13, -14, -20], "600 K": [1, 0, -12, -33], "900 K": [10, 8, -4, -43]}}, "conductivity_over_relaxation_time_1e18_per_ohm_m_s": {"300 K": [14, 14, 14, 45], "600 K": [17, 17, 17, 44], "900 K": [21, 21, 21, 42]}, "conductivity_over_relaxation_time_by_axis_1e18_per_ohm_m_s": {"best conducting": {"300 K": [19, 19, 16, 64], "600 K": [21, 21, 19, 62], "900 K": [24, 23, 25, 59]}, "second": {"300 K": [13, 13, 16, 40], "600 K": [17, 17, 19, 41], "900 K": [23, 23, 23, 41]}, "third": {"300 K": [10, 10, 11, 31], "600 K": [13, 13, 13, 29], "900 K": [16, 16, 16, 28]}}, "undoped_seebeck_coefficient_microvolt_per_K": {"300 K": 8, "600 K": 6, "900 K": -7}, "undoped_seebeck_coefficient_with_scattering_by_density_of_states_microvolt_per_K": {"300 K": -39, "600 K": -77, "900 K": -76}, "undoped_seebeck_coefficient_by_axis_microvolt_per_K": {"best conducting": {"300 K": 52, "600 K": 62, "900 K": 42}, "second": {"300 K": -41, "600 K": -59, "900 K": -67}, "third": {"300 K": -14, "600 K": 1, "900 K": 10}}, "undoped_conductivity_over_relaxation_time_1e18_per_ohm_m_s": {"300 K": 14, "600 K": 17, "900 K": 21}, "undoped_conductivity_over_relaxation_time_by_axis_1e18_per_ohm_m_s": {"best conducting": {"300 K": 19, "600 K": 21, "900 K": 24}, "second": {"300 K": 13, "600 K": 17, "900 K": 23}, "third": {"300 K": 10, "600 K": 13, "900 K": 16}}, "undoped_carriers_of_each_sign_per_cm3": {"300 K": 1.4e+20, "600 K": 1.9e+20, "900 K": 2.8e+20}, "fermi_level_above_the_conduction_band_bottom_eV": {"300 K": [0.15, 0.15, 0.18, 0.52], "600 K": [0.17, 0.17, 0.2, 0.5], "900 K": [0.21, 0.21, 0.23, 0.48]}, "conductivity_mass_in_electron_masses": {"300 K": [0.48, 0.48, 0.5, 0.63], "600 K": [0.51, 0.51, 0.52, 0.64], "900 K": [0.55, 0.55, 0.55, 0.67]}, "seebeck_mass_in_electron_masses": {"300 K": [0.6, 0.6, 0.6, 0.86], "600 K": [0.59, 0.59, 0.59, 0.82], "900 K": [0.62, 0.62, 0.62, 0.81]}, "highest_power_factor_over_relaxation_time_1e10_W_per_m_K2_s": {"300 K": 3.0, "600 K": 10, "900 K": 19}, "doping_at_that_power_factor_per_cm3": {"300 K": 1e+21, "600 K": 1e+21, "900 K": 1e+21}, "seebeck_coefficient_at_that_power_factor_microvolt_per_K": {"300 K": -26, "600 K": -48, "900 K": -66}, "overlap_of_these_bands_eV": 0.22}, "structure": {"cell": {"a": 6.118, "b": 3.83, "c": 6.658, "beta": 90.67}, "sites": [["In", "1a", 0, 0, 0], ["Sb", "1f", 0, 0.5, 0.5], ["Se", "2m", 0.2609, 0, 0.6635], ["Se", "2n", 0.2572, 0.5, 0.1775]], "relaxed_in": "r²SCAN+rVV10", "starting_structure": "a calculated one from the Alexandria database"}, "ground_state": {"method": "r²SCAN+rVV10", "program": "dft", "energy_above_hull_meV_per_atom": 67, "magnetic_order": "none"}, "notes_on_the_results": {"notes": ["The undoped crystal's own electrons and holes change the coefficient by 10 μV/K or more up to 10²⁰ per cm³ at 300 K, up to 10²⁰ at 600 K and up to 10²⁰ at 900 K, and the second set's often at heavier doping and lower temperature too. Those values, of which some even have their sign reversed, hang on the overlap, and on giving electrons and holes the same relaxation time. r²SCAN can close a real gap. HSE06 gives these bands a gap of 0.11 eV.", "The bands have an overlap of 0.22 eV, against an overlap of 0.23 eV without spin–orbit coupling. A narrow gap or an overlap can change much with the method, and these results with it.", "Within 0.3 eV of their bottom, the conduction bands have minima at a point near k = (0.37, 0.5, 0.47) (2 valleys). Here k is in the reciprocal axes of the conventional cell. Valleys with a barrier of under 15 meV between them count as one.", "If the real crystal has a gap, even HSE06 may leave it too narrow or closed, since the structure was relaxed without one, which can move the bonds that set it.", "The undoped values hang on the overlap, and the coefficient above all on the assumption that electrons and holes have the same relaxation time. At 300 and 600 K the two sets disagree even in its sign, so the bands alone don't settle it.", "The highest power factor is sought among the dopings of 10¹⁷ to 10²¹ per cm³ that give the coefficient the carriers' own sign, and leave the Fermi level within 0.5 eV of the overlap. At 300, 600 and 900 K it is still rising at one of those limits. At 300, 600 and 900 K its coefficient is under 100 μV/K in size, so the carriers' own conduction of heat would leave a poor thermoelectric."]}, "run_times": {"this_property": ["r²SCAN single point, 2 runs (6 atoms): 4 s (60 k-points) and 27 s (560 k-points) on 4 vCPUs.", "r²SCAN single point with band energies, 2 runs (6 atoms, 294 k-points): 8 s (bands at 384 k-points) and 17 s (bands at 1,289 k-points) on 16 vCPUs (AMD EPYC).", "r²SCAN single point with band energies (6 atoms, 294 k-points, bands at 25 k-points): 28 s on 4 vCPUs (Intel Xeon).", "r²SCAN+SOC single point with band energies, 4 runs (6 atoms, 320 k-points): from 11 s (bands at 72 k-points) to 40 s (bands at 273 k-points) on 16 vCPUs (AMD EPYC), summing to 1.7 min.", "BoltzTraP2, band interpolation and Boltzmann transport (6 atoms, 7 bands, 625 irreducible k-points): 27 s on 4 vCPUs (Intel Xeon).", "BoltzTraP2, band interpolation and search for valleys (6 atoms, 7 bands, 625 irreducible k-points): 23 s on 4 vCPUs (Intel Xeon).", "Together these used 41 vCPU-minutes."]}}